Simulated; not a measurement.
{"formula": "InCrO3", "space_group": "R-3", "property": "electronic permittivity and Born charges", "method": {"name": "HSE06 perturbation theory, with the ions held, on the structure from r²SCAN+U (U = 1 eV on Cr), in its magnetic order", "program": "dft", "known_error": "In our tests of HSE06 on 15 magnetic insulators, beside four in which it gave no value or didn't finish, the electronic permittivity was typically 6% from the measured one, and no crystal's mean error was much over 10%, except in two compounds of Eu, whose values were 20 and 51% too high."}, "notes": ["The indices and the reflectance, at normal incidence, hold well below the gap and above the vibrations, and the polarisability is by Clausius and Mossotti's relation. A single permittivity is a mean over directions, and the single index and the reflectance follow from the mean electronic permittivity. The principal indices are listed lowest first, and the birefringence is their spread.", "Tensors have x along a and y in the plane of a and b, and a Born tensor is that of the atom at its site's listed position, with a row for each direction of the field.", "The structure's stability wasn't tested in HSE06.", "The remaining notes are on the crystal's structure and ground state.", "In our tests on oxides, the gap in r²SCAN with a U missed measured ones by 0.5 eV on average, and was about as often too wide as too narrow.", "r²SCAN+U can choose the wrong magnetic order, or give one to a crystal that really has none."], "caution": "The crystal's structure or ground state is in some doubt; see the notes after the results.", "structure": {"cell": {"a": 5.242, "c": 14.137}, "sites": [["In", "6c", 0, 0, 0.1371], ["Cr", "6c", 0, 0, 0.3445], ["O", "18f", 0.0219, 0.3091, 0.255]], "relaxed_in": "r²SCAN+U (U = 1 eV on Cr)", "starting_structure": "a calculated one from the Alexandria database"}, "values": {"electronic_permittivity": 4.57, "refractive_index": 2.14, "principal_refractive_indices": [2.111, 2.153, 2.153], "birefringence": 0.042, "reflectance_below_the_gap": 0.132, "electronic_polarisability_Å3_per_formula_unit": 7.28, "electronic_permittivity_tensor": [[4.63, 0, 0], [0, 4.63, 0], [0, 0, 4.45]], "born_charges_e": [{"site": "In", "mean": 3.5, "tensor": [[3.4, 0.13, 0], [-0.13, 3.4, 0], [0, 0, 3.68]]}, {"site": "Cr", "mean": 3.19, "tensor": [[3.38, -0.12, 0], [0.12, 3.38, 0], [0, 0, 2.8]]}, {"site": "O", "mean": -2.23, "tensor": [[-1.99, 0.1, -0.55], [0.1, -2.54, -0.19], [-0.6, -0.27, -2.16]]}]}, "ground_state": {"method": "r²SCAN+U", "program": "dft", "energy_above_hull_meV_per_atom": 42, "magnetic_order": "ferromagnetic", "kind_of_order_is_decided_in_this_method": false}, "notes_on_the_results": {"notes": ["The remaining notes are on the crystal's structure and ground state.", "The magnetic order is undecided, since the lowest states are too close to rank with confidence.", "The gap depends on the order: in r²SCAN+U and on the same k-points, another state, with opposed spins and no net moment, has a gap that is 0.29 eV wider."]}, "run_times": {"this_property": ["HSE06 single point (10 atoms, 50 k-points, spin-polarised): 14 s on 16 vCPUs (Intel Xeon).", "HSE06 DFPT permittivity and Born charges with their ground state (10 atoms, 50 k-points, further k-points of its own for the field's response, spin-polarised): 2.2 min on 16 vCPUs (Intel Xeon).", "Together these used 39 vCPU-minutes."]}}